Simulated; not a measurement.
{"formula": "Mg30CdZnO32", "space_group": "P4/mmm", "property": "band gap", "method": {"name": "HSE06, without phonons or spin–orbit coupling, but for the values that name the coupling", "program": "dft", "known_error": "In our tests on crystals other than halides to which it gave 4 to 6 eV, HSE06 missed 14 measured band gaps by 0.4 eV on average, nearly always too narrow, and 28 edges of absorption by as much, either way."}, "notes": ["Whether the gap is direct is left open, since the calculated cell is nearly 32 copies of a smaller one, whose bands it folds together."], "values": {"band_gap_eV": 5.73, "gap_type": null, "least_direct_gap_eV": null, "band_gap_with_spin_orbit_eV": 5.72}, "structure": {"cell": {"a": 8.455, "c": 8.458}, "sites": [["Mg", "1a", 0, 0, 0], ["Mg", "1c", 0.5, 0.5, 0], ["Mg", "2e", 0, 0.5, 0.5], ["Mg", "2f", 0, 0.5, 0], ["Mg", "4j", 0.2502, 0.2502, 0], ["Mg", "4k", 0.2524, 0.2524, 0.5], ["Mg", "8s", 0.2524, 0, 0.2477], ["Mg", "8t", 0.2503, 0.5, 0.2498], ["Cd", "1b", 0, 0, 0.5], ["Zn", "1d", 0.5, 0.5, 0.5], ["O", "2g", 0, 0, 0.2364], ["O", "2h", 0.5, 0.5, 0.2463], ["O", "4i", 0, 0.5, 0.248], ["O", "4l", 0.2519, 0, 0], ["O", "4m", 0.2635, 0, 0.5], ["O", "4n", 0.2503, 0.5, 0], ["O", "4o", 0.2492, 0.5, 0.5], ["O", "8r", 0.2499, 0.2499, 0.2505]], "relaxed_in": "r²SCAN", "starting_structure": "a calculated one from the Materials Project"}, "ground_state": {"method": "r²SCAN", "program": "dft", "energy_above_hull_meV_per_atom": 17, "band_gap_eV": 4.76, "magnetic_order": "none"}, "notes_on_the_results": {"notes": ["The gap with spin–orbit coupling is HSE06's, less the 0.01 eV that the coupling takes from the gap in r²SCAN on this structure."]}, "run_times": {"this_property": ["HSE06 single point with band energies (64 atoms, 3×3×3 k-mesh, bands at 5 k-points): 48 s on 32 vCPUs (AMD EPYC).", "r²SCAN+SOC single point with band energies (64 atoms, 3×3×3 k-mesh, with a search for the band edges over many further k-points): 30 s on 16 vCPUs (AMD EPYC).", "Together these used 34 vCPU-minutes.", "Of these, the runs added for a study of the band edges with spin–orbit coupling (methods run: r²SCAN+SOC) used 8.0 vCPU-minutes.", "A calculation may also rest on runs that weren't added for it."]}}